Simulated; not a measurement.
{"formula": "CsRbPtH2", "space_group": "R3m", "property": "doping limits", "method": {"name": "r²SCAN+rVV10 supercells of the charged native defects, at one k-point, corrected for their size, and set against HSE06's band edges", "program": "VASP 6.6.1, with our DFT code for the band edges and the permittivity, and pydefect 0.10.1 for the correction", "known_error": "Where two crystals' limits differed by 0.75 eV or more, the one with the lower value had reached the higher measured carrier density in 26 of 26 p-type pairs, mostly against three oxides, and 36 of 47 n-type ones, and in wide gaps the limits can be too hopeful by 0.7 eV or more."}, "notes": ["A limit is the Fermi level at which the first of these native defects costs nothing, and says nothing of whether a dopant dissolves or is shallow.", "The remaining notes are on the crystal's structure and ground state.", "The gap in r²SCAN+rVV10 is typically 20 to 30% too narrow, by our tests.", "With spin–orbit coupling a gap in r²SCAN+rVV10 is usually too narrow, so it needn't be nearer the real one than the gap without."], "structure": {"cell": {"a": 5.33, "c": 17.868}, "sites": [["Cs", "3a", 0, 0, 0], ["Rb", "3a", 0, 0, 0.4905], ["Pt", "3a", 0, 0, 0.7427], ["H", "3a", 0, 0, 0.6494], ["H", "3a", 0, 0, 0.8348]], "relaxed_in": "r²SCAN+rVV10", "starting_structure": "a calculated one from the Open Quantum Materials Database"}, "values": {"host_band_gap_eV": 3.23, "p_type_limit_above_valence_band_eV": null, "n_type_limit_below_conduction_band_eV": -0.26, "growth_for_these_limits": "the only one that competing phases leave", "are_only_lower_bounds": true}, "ground_state": {"method": "r²SCAN+rVV10", "program": "our DFT code", "energy_above_hull_meV_per_atom": 24, "magnetic_order": "none"}, "notes_on_the_results": {"notes": ["The limits are from vacancies of Cs, Rb, Pt and H; interstitial Cs, Rb, Pt and H; the antisites Cs on Pt, Cs on H, Rb on Pt, Rb on H, Pt on Cs, Pt on Rb, Pt on H, H on Cs, H on Rb and H on Pt. Net charges are in brackets, with any spin. The elements' usual charges are no guide here, so each is taken with its electrons paired at growing charges of both signs, up to one that is too great for it, and beyond 4 only as far as its ions' full charges lead. One that involves only Cs or Rb keeps its usual charge, though. Unpaired electrons are tried where one of those states has a level for them. A listed state needn't be the defect's stable one anywhere in the gap, and at a high charge may include carriers that the host traps beside it. A defect that rebuilds its bonds in a way that wasn't calculated may cost less, which would make a limit too hopeful. The supercell has 50 atoms, and its images lie 10.7 Å apart. There, at one mean-value k-point, away from Γ, VASP relaxed 159 defect structures with PBEsol, and then, with r²SCAN+rVV10, each defect's best at each charge that it held. A relaxation stops, often at its first step in the second functional, once it is predicted to gain under 4 meV more in the first or 8 meV in the second, and that gain is counted. One that runs out of steps may have up to 50 meV left. The size correction (after Kumagai and Oba) uses a static permittivity of 5.5 to 5.9 by axis.", "Aligned by the mean electrostatic potential, HSE06's valence-band top lies 0.37 eV below r²SCAN+rVV10's, and its conduction-band bottom 0.39 eV above r²SCAN+rVV10's, whose gap is 2.47 eV with the supercell's settings. These values leave out spin–orbit coupling, which narrows the ground state's gap by 0.45 eV. In compounds of Pt, HSE06's gap may err either way, and the limits with it, which we haven't checked. The chemical potentials are bounded by the crystal's competing phases, calculated in our DFT code with r²SCAN+rVV10 at 0 K, and by H₂ at 1000 K and 1 bar, with free energies from CODATA and the NIST-JANAF tables. Any lower form of its own formula is ignored. These energies put the crystal 24 meV per atom above its competing phases of other formulas, which is within the functional's error, so it is taken as level with them, which narrows the chemical potentials' range or fixes them.", "p-type limit: not settled, since a calculation gave no energy for Pt on Cs (3+), which might pin first. The structures that did settle put it at 2.49 eV or more, counted from the valence-band top into the gap. With the Fermi level at that value, interstitial Cs (+) costs nothing. This is with chemical potentials, counted from the elements at 0 K, of −0.08 eV for Cs, 0.00 eV for Rb, −0.34 eV for Pt and −0.72 eV for H, in equilibrium with elemental Rb, solid RbPt₂ (structure by analogy), solid Cs₂PtH₂ (structure by analogy) and solid Rb₂PtH₄ from the Materials Project. The limit depends on how stable solid RbPt₂ and solid Cs₂PtH₂ really are, for which only a predicted structure was used.", "In that growth, with the Fermi level at the valence-band top, the formation energies, in the order in which the donors would pin it, are −2.49 eV for interstitial Cs (+), −2.41 eV for interstitial Rb (+), −1.63 eV for Cs on H (+, spin 1/2), −1.55 eV for Rb on H (+, spin 1/2), −2.38 eV for Cs on H (2+), −2.31 eV for Rb on H (2+), −1.50 eV for the Pt vacancy (2+), −0.50 eV for the Pt vacancy (+, spin 1/2), −0.40 eV for the H vacancy (+), −0.35 eV for H on Pt (+), −0.30 eV for Pt on Rb (3+), −0.04 eV for interstitial H (+), 0.26 eV for H on Cs (2+), 0.78 eV for Pt on Rb (4+, spin 1/2), 0.85 eV for H on Cs (+, spin 1/2), 1.12 eV for Pt on Rb (+), 1.25 eV for Pt on Cs (+) and 2.52 eV for Pt on H (+, spin 1). Where a defect costs more at a greater charge, by these energies it never takes that charge with the Fermi level in the gap. For interstitial Pt (2+), Cs on Pt (+), Cs on Pt (3+), Rb on Pt (+), Rb on Pt (3+), Pt on Rb (2+), a lower form of Pt on H (+, spin 1), Pt on H (3+), Pt on H (2+), a lower form of H on Cs (2+), H on Cs (4+), H on Rb (2+) and H on Rb (4+) there is only a rough estimate from PBEsol, by which each would pin the Fermi level later. Interstitial Cs (+) has 6 H at 3.09 to 3.15 Å, 3 Rb at 3.62 to 3.68 Å and 3 Cs at 3.76 Å.", "n-type limit: −0.26 eV, counted from the conduction-band bottom into the gap, and so inside the band. Only with the Fermi level there would interstitial H (−) cost nothing. In a gap this wide, the error in that edge leaves it open whether n-type doping is hindered. This is in the same growth. The limit depends on how stable solid RbPt₂ really is, for which only a predicted structure was used.", "In that growth, with the Fermi level at the conduction-band bottom, the formation energies, in the order in which the acceptors would pin it, are 0.26 eV for interstitial H (−), 0.57 eV for the H vacancy (−), 0.58 eV for the Rb vacancy (−), 1.53 eV for interstitial Pt (2−), 1.60 eV for H on Cs (2−), 1.67 eV for H on Rb (2−), 0.87 eV for the Cs vacancy (−), 1.04 eV for H on Pt (−), 1.05 eV for Pt on H (−), 2.17 eV for Pt on Rb (2−, spin 1/2), 2.25 eV for Pt on Cs (2−, spin 1/2), 3.65 eV for Pt on Cs (3−), 4.33 eV for Pt on Rb (3−), 1.44 eV for interstitial Pt (−, spin 1/2), 1.46 eV for Pt on Cs (−), 1.50 eV for Pt on Rb (−), 1.50 eV for H on Rb (−, spin 1/2) and 3.48 eV for H on Cs (−, spin 1/2). Where a defect costs more at a greater charge, by these energies it never takes that charge with the Fermi level in the gap. For a lower form of Pt on Rb (3−) there is only a rough estimate from PBEsol, by which it would pin the Fermi level later. Interstitial H (−) has 3 Rb at 3.01 Å, 3 Cs at 3.36 to 3.41 Å and 6 H at 3.50 to 3.65 Å.", "The Pt vacancy (4+), the Pt vacancy (3+), the H vacancy (3+), the H vacancy (2+), interstitial Pt (4+), interstitial Pt (3+), interstitial H (3+), interstitial H (2+), Cs on H (4+), Cs on H (3+), Rb on H (4+), Rb on H (3+), Pt on H (5+), H on Pt (3+) and H on Pt (2+) are left out, since each doesn't hold that charge here, and takes electrons from the valence band or from distant atoms. The Pt vacancy (2−), the Pt vacancy (−), the H vacancy (3−), the H vacancy (2−), interstitial Pt (4−), interstitial Pt (3−), interstitial H (3−), interstitial H (2−), Cs on Pt (−), Cs on H (2−), Cs on H (−), Rb on Pt (−), Rb on H (2−), Rb on H (−), Pt on H (3−), Pt on H (2−), H on Cs (4−), H on Cs (3−), H on Rb (4−), H on Pt (3−) and H on Pt (2−) are left out, since each doesn't hold that charge here, and gives electrons to the conduction band or to distant atoms. Pt on H (4+) is left out, since it gave no energy, so a limit may in truth lie deeper in the gap. Whether a defect holds a charge was tested only in PBEsol or r²SCAN, so a state that is left out might be held with the Fermi level between r²SCAN's band edge and HSE06's. The n-type limit lies beyond r²SCAN's own band edge, so such a state could pin the Fermi level sooner. One of the runs for each of Pt on Rb (3+) and Pt on H (3+) gave no usable energy, so a cheaper form may have been missed. A hole or an electron in a wide orbital that is made of a band's own states is taken to move with that band's edge from r²SCAN to HSE06. The formation energies above include that change, which is 0.39 eV for interstitial Pt (−, spin 1/2), 0.39 eV for Pt on Cs (2−, spin 1/2) and 0.39 eV for Pt on Rb (2−, spin 1/2)."]}, "run_times": {"this_property": ["Our DFT code, r²SCAN single point, 2 runs (5 atoms): 4 s (108 k-points) and 7 s (245 k-points) on 4 vCPUs (AMD EPYC).", "Our DFT code, r²SCAN single point with band energies, 4 runs (5 atoms): from 4 s (196 k-points, bands at 4 k-points) to 8 s (108 k-points, bands at 38 k-points) on 4 vCPUs (AMD EPYC), summing to 27 s.", "Our DFT code, HSE06 single point with band energies, 2 runs (5 atoms, 108 k-points): 18 s (bands at 1 k-point) and 50 s (bands at 2 k-points) on 16 vCPUs.", "Our DFT code, r²SCAN DFPT Γ-point phonons, permittivity and Born charges with their ground state (5 atoms, 100 k-points, further k-points of its own for the field's response): 19 s on 4 vCPUs (AMD EPYC).", "pydefect, finite-size charge corrections, 193 runs: 1 to 5 s each on 4 vCPUs, summing to 8.5 min.", "Its runs, timed or not, include those on the perfect crystal, and any on an element, but not those behind its hull of competing phases."]}}